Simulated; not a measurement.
{"formula": "BiMgO(AsO4)", "space_group": "P-1", "property": "Seebeck coefficient against doping and temperature", "of": {"carriers": "electrons"}, "method": {"name": "Boltzmann equation at a constant relaxation time, on HSE06's bands with spin–orbit coupling, as our own script fitted them to its levels and r²SCAN's", "program": "The DFT code and BoltzTraP2 26.3.1", "known_error": "In our only tests with gaps over 1 eV in r²SCAN, on three oxides and TiCoSb, whose gaps reach 2.2 eV, it fell short of all 14 measured coefficients, typically by a third."}, "notes": ["BoltzTraP2 interpolated the bands from 368 k-points that symmetry leaves distinct, and misses further points near the edges by about 1 meV.", "Each mass is that of one parabolic band with as many electrons and the same conductivity or Seebeck coefficient.", "The values without an axis are for grains of all orientations side by side. In so low a symmetry the axes are the conductivity's principal ones, which are found anew at each doping and temperature.", "While one sign of carrier conducts, the coefficient depends on how the relaxation time changes with energy, and not on its length. The second set of values has scattering in proportion to the density of states, which in doped crystals missed measurements by more, nearly always falling short, and sometimes had the wrong sign.", "The highest power factor is sought among the dopings of 10¹⁷ to 10²¹ per cm³ that give the coefficient the carriers' own sign, and leave the Fermi level within 0.5 eV of the gap.", "Doping only moves the Fermi level in the static crystal's bands, which is crude at 10²¹ per cm³. Phonon drag and polarons are left out, and whether the crystal can be so doped or so heated isn't calculated.", "The remaining notes are on the crystal's structure and ground state.", "With spin–orbit coupling a gap in r²SCAN is usually too narrow, so it needn't be nearer the real one than the gap without."], "structure": {"cell": {"a": 5.29, "b": 6.764, "c": 6.868, "alpha": 110.81, "beta": 107.95, "gamma": 95.86}, "sites": [["Bi", "2i", 0.0921, 0.2609, 0.0321], ["Mg", "2i", 0.331, 0.8656, 0.7295], ["As", "2i", 0.3425, 0.3161, 0.6127], ["O", "2i", 0.0814, 0.2751, 0.3742], ["O", "2i", 0.234, 0.1549, 0.7258], ["O", "2i", 0.2688, 0.9998, 0.0477], ["O", "2i", 0.3721, 0.7394, 0.4277], ["O", "2i", 0.4181, 0.5832, 0.7921]], "relaxed_in": "r²SCAN", "starting_structure": "a guess, made by putting other elements into another crystal's structure, and relaxing or resizing it with learned potentials"}, "values": {"net_doping_per_cm3": [1e+18, 1e+19, 1e+20, 1e+21], "seebeck_coefficient_microvolt_per_K": {"300 K": [-620, -423, -234, -85], "600 K": [-712, -514, -318, -131], "900 K": [-748, -550, -352, -155]}, "seebeck_coefficient_with_scattering_by_density_of_states_microvolt_per_K": {"300 K": [-548, -350, -163, -43], "600 K": [-646, -448, -254, -87], "900 K": [-701, -502, -306, -122]}, "seebeck_coefficient_by_axis_microvolt_per_K": {"best conducting": {"300 K": [-612, -415, -227, -91], "600 K": [-715, -517, -322, -141], "900 K": [-757, -558, -361, -165]}, "second": {"300 K": [-616, -419, -231, -72], "600 K": [-699, -500, -303, -109], "900 K": [-728, -529, -331, -131]}, "third": {"300 K": [-653, -456, -263, -90], "600 K": [-728, -529, -332, -140], "900 K": [-758, -560, -362, -163]}}, "conductivity_over_relaxation_time_1e18_per_ohm_m_s": {"300 K": [0.018, 0.18, 1.8, 15], "600 K": [0.015, 0.15, 1.5, 13], "900 K": [0.012, 0.12, 1.2, 11]}, "conductivity_over_relaxation_time_by_axis_1e18_per_ohm_m_s": {"best conducting": {"300 K": [0.026, 0.26, 2.6, 22], "600 K": [0.021, 0.21, 2.1, 19], "900 K": [0.018, 0.18, 1.8, 16]}, "second": {"300 K": [0.019, 0.19, 1.9, 16], "600 K": [0.015, 0.15, 1.5, 12], "900 K": [0.011, 0.11, 1.1, 9.0]}, "third": {"300 K": [0.0085, 0.086, 0.89, 8.8], "600 K": [0.0086, 0.086, 0.86, 7.8], "900 K": [0.0074, 0.074, 0.73, 6.6]}}, "fermi_level_above_the_conduction_band_bottom_eV": {"300 K": [-0.12, -0.06, 0.01, 0.12], "600 K": [-0.3, -0.18, -0.06, 0.09], "900 K": [-0.51, -0.33, -0.15, 0.05]}, "conductivity_mass_in_electron_masses": {"300 K": [1.6, 1.6, 1.6, 1.8], "600 K": [1.9, 1.9, 1.9, 2.2], "900 K": [2.3, 2.3, 2.3, 2.7]}, "seebeck_mass_in_electron_masses": {"300 K": [2.7, 2.7, 2.8, 3.0], "600 K": [2.7, 2.7, 2.7, 2.5], "900 K": [2.4, 2.4, 2.4, 2.1]}, "highest_power_factor_over_relaxation_time_1e10_W_per_m_K2_s": {"300 K": 13, "600 K": 24, "900 K": 27}, "doping_at_that_power_factor_per_cm3": {"300 K": 4e+20, "600 K": 6e+20, "900 K": 7e+20}, "seebeck_coefficient_at_that_power_factor_microvolt_per_K": {"300 K": -133, "600 K": -173, "900 K": -188}, "gap_of_these_bands_eV": 4.55}, "ground_state": {"method": "r²SCAN", "program": "dft", "energy_above_hull_meV_per_atom": 0, "magnetic_order": "none"}, "notes_on_the_results": {"notes": ["The bands are r²SCAN's, corrected by a fit to HSE06's own levels at 44 k-points. Near the edges the fit misses a point that is left out of it by about 4 meV, on average.", "The bands have a gap of 4.55 eV, against a gap of 3.79 eV in r²SCAN with spin–orbit coupling.", "Within 0.3 eV of their bottom, the conduction bands have minima at the zone-boundary point k = (0, 0, 0.5) (one valley) and at a point near k = (0.42, 0.1, −0.33) (2 valleys, 0.05 eV higher). Here k is in the reciprocal axes of the conventional cell. Valleys with a barrier of under 15 meV between them count as one.", "The remaining notes are on the crystal's structure and ground state.", "Without spin–orbit coupling, a wide gap in r²SCAN of an oxide of Bi is typically within about 10% of the measured edge of absorption."]}, "run_times": {"this_property": ["r²SCAN+SOC single point with band energies, 6 runs (16 atoms, 48 k-points): from 15 s (bands at 14 k-points) to 43 s (bands at 101 k-points) on 16 vCPUs, summing to 3.6 min.", "Gaussian-process model of a hybrid's correction to the bands, 3 runs: 2 s each on 4 vCPUs (Intel Xeon), summing to 6 s.", "HSE06+SOC single point with band energies, 2 runs (16 atoms, 24 k-points, light settings): 1.7 min (bands at 12 k-points) and 2.4 min (bands at 18 k-points) on 16 vCPUs (AMD EPYC).", "BoltzTraP2, band interpolation and Boltzmann transport (16 atoms, 8 bands, 368 irreducible k-points): 4 s on 4 vCPUs (AMD EPYC).", "BoltzTraP2, band interpolation and search for valleys (16 atoms, 8 bands, 368 irreducible k-points): 2 s on 4 vCPUs (AMD EPYC).", "Together these used 2.1 vCPU-hours."]}}